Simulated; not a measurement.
{"formula": "MgZrCu2", "space_group": "P6_3/mmc", "property": "orbital make-up of the electronic states", "method": {"name": "r²SCAN, with Löwdin's projections of the states", "program": "our DFT code", "known_error": "In our tests on 61 crystals, our DFT code and VASP agreed within 0.05 eV on a centre and 1 point on a share nine times in ten, but another choice of orbitals often changes a share by 10 to 60% of itself, and typically moves a centre by 0.1 eV, or by 0.3 for an early metal's d and 0.7 for a metal's p."}, "notes": ["Our DFT code projects the states on free atoms' orbitals, made orthogonal by Löwdin's method, and our own script averages over energy, so counts and shares are approximate.", "A shell's centre is the mean energy of the middle 80% of its filled states, over all its element's atoms, and its marks are the means around their 10% and 90% points. Its count includes its share of the bonds, so a formally empty shell has one too.", "Energies are from the Fermi level, and states are counted down to −12 eV, or −17 for Zr 4d. A shell may have gaps between its marks, so its centre is a mean and needn't be a level. Weight in a distant band can pull a mark far out, and the centre too.", "Densities of states are of both spins, and are converged to about 5%, except beside narrow peaks and in dips. Those at the Fermi level are averaged over about 0.1 eV, so beside a steep edge they take in its tail.", "The rest of the states lies in shells that aren't named, such as most elements' outer s, or in no orbital, as between the atoms. Most metals' empty p shells aren't projected on, so their neighbours' counts and shares take in part of that weight."], "structure": {"cell": {"a": 4.4, "c": 7.808}, "sites": [["Mg", "2a", 0, 0, 0], ["Zr", "2c", "1/3", "2/3", 0.25], ["Cu", "4f", "1/3", "2/3", 0.5908]], "relaxed_in": "r²SCAN", "starting_structure": "a calculated one from the Open Quantum Materials Database"}, "values": {"filled_shells": {"Zr 4d": {"electrons_per_atom": 3.5, "centre_eV": -1.89, "lower_mark_eV": -4.4, "upper_mark_eV": -0.2}, "Cu 3d": {"electrons_per_atom": 9.7, "centre_eV": -3.31, "lower_mark_eV": -4.0, "upper_mark_eV": -2.5}}, "states_at_the_fermi_level_per_eV_per_atom": 0.52, "mean_states_per_eV_per_atom_in_ranges_from_the_fermi_level": {"−1.5 to 0 eV": 0.59, "−0.3 to 0 eV": 0.72, "0 to 0.3 eV": 0.39, "0 to 1.5 eV": 0.36}, "shares_at_the_fermi_level_percent": {"Zr 4d": 58, "Cu 3d": 11, "the rest": 31}, "states_at_the_fermi_level_per_eV_per_atom_of_its_element": {"Zr 4d": 1.21, "Cu 3d": 0.12}}, "ground_state": {"method": "r²SCAN", "program": "our DFT code", "energy_above_hull_meV_per_atom": 35, "magnetic_order": "none"}, "notes_on_the_results": {"notes": ["Within 1.5 eV of the Fermi level the density of states, per eV and atom and averaged over about 0.1 eV, is highest (0.89) at −0.30 eV. It stays above half of that from −0.97 to +0.08 eV. Within 1.5 eV of the Fermi level it is lowest (0.15) at +1.30 eV.", "The remaining notes are on the crystal's structure and ground state.", "The crystal lies 35 meV per atom above another structure of this formula, one built by analogy with a form of ZrCu₂Zn, in space group Fm-3m."]}, "run_times": {"this_property": ["Our DFT code, r²SCAN single point with density of states (8 atoms, 405 k-points, 2,601-point k-mesh for the density of states): 40 s on 4 vCPUs (Intel Xeon)."]}}